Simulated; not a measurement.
{"material": "amorphous SiO₂/largely crystalline HfO₂ with an oxide layer of 50% In and 50% U", "family": "dipole layers between amorphous silica and largely crystalline hafnia", "design": {"dopant": "U", "codopant": "In", "share": 50}, "added_cations_1e14_per_cm2": {"In": 3.63, "U": 3.63}, "method": "Learned potentials made this structure. NEP89 quenched the two films, and PET-MAD relaxed them, and then, with every mass set to 25 u, melted the middle of the stack at 5000 K, held it at 3200 K for 4.5 ps, cooled it to 1400 K in 9 ps and then to 100 K, and relaxed it. r²SCAN in our DFT code at 500 eV (PAW, Γ point, dipole correction) then relaxed it for up to 12 steps, towards 0.12 eV/Å. Atoms tagged 0 stayed where the potentials put them, and those tagged 2 moved as one body. The undoped stacks' and crystalline oxides' values were calculated beforehand in our DFT code, with the same PAW files. A threshold shift is the vacuum step of a blank, which is the same stack with a layer of HfO₂, less this stack's.", "check_against_measurements": {"summary": "This method missed its check against measured shifts twice. At first, against the stack with no layer, only three of La, Al, Y, Mg and Sc had the right sign, where four were asked. The blank was brought in after that, and Ti, Ta, Sr and three lanthanides were tried, the last with Y standing in for them in the melt. Differences between layers were then 0.32 V off (root mean square), where 0.25 was allowed and predicting no change gives 0.44. Against the blank, ten of the 11 shifts were too negative, and two of the three measured as positive weren't reproduced. The most negative shift was about twice the largest reported for it, and for the four new elements with negative measured shifts, differences were no better than predicting none. So the check supports a large change's direction, and not its size. Most measured doses are unknown, and two values are inferred from abstracts. The other elements, and the gap, thickness and energy, are unchecked.", "properties": {"threshold shift": {"bar": "missed, with differences between layers 0.32 V off, where 0.25 was allowed and predicting no change gives 0.44, and two of three measured positive shifts not reproduced", "least_change_taken_as_resolved": "0.75 V"}}}, "limits": "There is no silicon channel, gate metal or fixed charge, and the layer was put at the interface by hand. The potentials have no explicit long-range electrostatics. PET-MAD's energies favour large dipoles more than r²SCAN's do, so it probably exaggerates differences between layers. The slab's free faces can set its gap. The melt's height is fixed by an assumed volume for each oxide, which the added thickness mostly repeats.", "zero_of_the_shifts": "The blank only adds HfO₂ to HfO₂, which should shift nothing, yet its vacuum step lies 0.26 ± 0.05 V from that of the stack with no layer, for an unknown cause. So the zero of these shifts is unsure by about that much, and those from the blank were mostly more negative than the measured ones. This layer's mean shift is negative from the blank and positive from the stack with no layer, so the calculation doesn't show which way it moves a threshold.", "cells": 125, "threshold_shift_V": {"mean": -0.14, "standard_error": 0.062}, "added_thickness_angstrom": {"mean": 3.268, "standard_error": 0.023}, "slab_gap_r2SCAN_plus_HSE06_opening_eV": {"mean": 2.859, "standard_error": 0.054}, "energy_per_cation_from_crystalline_oxide_eV": {"mean": 0.36, "standard_error": 0.034}, "single_cells_shifts_V": [0.64, -0.79, 0.04, -0.75, -0.61, 0.47, -0.72, -1.54, -0.44, -0.24, 0.03, -0.67, -0.42, -0.28, 0.7, 0.76, -1.81, 0.07, -0.36, -0.7, -0.76, -0.49, 0.52, -0.78, 0.03, 1.66, -0.29, -0.47, -0.05, 0.1, 0.32, -0.31, -0.59, -0.13, 0.31, -0.14, 0.27, 0.06, -0.3, -0.67, -0.26, 0.21, -0.85, 0.12, -0.05, -0.6, 0.38, 1.11, -0.13, -1.12, -0.83, 1.23, 1.26, -1.11, 0.35, 0.46, -1.67, 0.54, -0.57, -0.61, -0.19, -0.75, -0.32, -0.69, 0.78, -0.47, 0.04, -0.04, -0.28, 0.07, -0.55, 0.32, 0.04, 0.32, 0.32, -1.1, -0.21, 0.15, -0.7, 0.82, -1.09, -1.39, 0.35, 1.1, 0.33, -0.13, 0.19, -1.14, 0.22, 0.17, 1.11, 0.12, 0.58, -1.4, 0.08, -0.77, 0.19, -0.35, -1.01, -0.18, 0.01, 0.17, -0.2, 0.35, -0.32, 0.96, -1.47, -0.78, 0.51, 0.09, -0.27, -0.52, 1.26, 0.47, -0.37, -0.57, -0.26, -0.41, 0.07, 2.26, -0.44, 0.19, -0.28, -0.75, -1.25], "report": "Means over 125 cells, each ± its standard error. Learned potentials melted, quenched and relaxed them, and r²SCAN relaxed their middles further.\nLeft out: 3 because the gap was under 0.2 eV.\nThreshold shift from the blank: −0.14 ± 0.06 V. Single cells scatter by 0.69 V, with quartiles of −0.60, −0.18 and +0.27 V.\nThat is a dipole of −0.05 ± 0.02 D for each added cation, counted positive where the hafnia's side is positive.\nFrom the stack with no layer, the shift would be +0.12 ± 0.07 V. The check against measurements didn't settle which zero is better. The two zeros give opposite signs here.\nFormal ionic charges on the same atoms, with no electronic screening, would give −0.75 ± 0.37 V from the blank.\nIn 4 of the cells, HSE06 at fixed atoms moves the shift by −0.04 ± 0.01 V. That isn't included.\nNo measured shift was compared for In.\nNo measured shift was compared for U.\nIn: effective coordination number 4.7, with In–O bonds of 2.12 Å. Of its oxygens, 35% also bind Si and 52% Hf. Its depths have a standard deviation of 2.4 Å.\nU: effective coordination number 4.4, with U–O bonds of 2.01 Å. Of its oxygens, 22% also bind Si and 49% Hf. Its depths have a standard deviation of 1.9 Å.\nAgainst the stack with no layer, Si–O–Si bridges change by −1.7 ± 0.2 a cell, and oxygens on just one Si by +3.6 ± 0.4. Against the blank, whose HfO₂ itself opens about two bridges, they change by +0.3 ± 0.2 and −0.5 ± 0.4.\nThickness added to the stack with no layer: +3.27 ± 0.02 Å. The melt was held 3.26 Å taller, by an assumed 44.9 Å³ for each added cation with its oxygen, so this thickness mostly repeats an input.\nGap of the whole slab: 2.86 ± 0.05 eV, against 5.09 in the blank. It is r²SCAN's mean of 1.40 eV, plus the 1.46 eV that HSE06 adds in 4 of the cells.\nIn r²SCAN the highest filled state lies 93% on O, with 42% in the two unmelted outer layers. In r²SCAN the lowest empty state lies 89% on U, 10% on O, with 0% in the two unmelted outer layers. A state's shares are as our DFT code divides it among the atoms, and another division would give other shares.\nEnergy to take in a cation from In₂O₃ (space group 206, relaxed in r²SCAN in VASP) and UO₃ (space group 19, relaxed in r²SCAN in VASP): +0.36 ± 0.03 eV. It includes what the fast quench leaves in the glass.\nr²SCAN's root mean square force on the melted atoms was 0.33 eV/Å before it relaxed them. The largest force left in a cell has a median of 0.11 eV/Å, and is at most 1.54.", "run_times": ["melt and quench of 2 cells with the learned potential PET-MAD, 64 runs (170 atoms): 2,720 to 5,560 s each on 4 vCPUs (AMD EPYC, Intel Xeon).", "r²SCAN relaxation in our DFT code, 128 runs (170 atoms): 458 to 3,159 s each on 16 vCPUs (AMD EPYC, Intel Xeon).", "HSE06 single point in our DFT code, 4 runs (170 atoms): 828 to 1,350 s each on 16 vCPUs (AMD EPYC, Intel Xeon)."]}